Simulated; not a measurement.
{"material": "monolayer ZrS₂ on Cu(110)", "family": "contacts to monolayer semiconductors", "design": {"channel": "ZrS2", "contact": "Cu", "face": "(110)"}, "system": "monolayer ZrS₂ on Cu(110)", "channel": "ZrS₂", "contact": "Cu", "contact_structure": "fcc", "contact_face": "(110)", "method": "One unstrained sheet on a slab of the contact, relaxed in r²SCAN+rVV10 by our DFT code, with 0.1 eV of Gaussian smearing, from a structure that the learned potential PET-MAD had chosen and relaxed. The Fermi level and the electrostatic potential are from r²SCAN+rVV10 single points in our DFT code. The work of separation is from r²SCAN+rVV10 single points on the whole and its two parts, in our DFT code. The free sheet's HSE06 band edges, from our DFT code, with corrections for spin–orbit coupling and the k-mesh from r²SCAN+rVV10 in VASP 6.6.1 (our patched build), are placed by the electrostatic potential at the sheet's innermost atoms. The values are the cells' weighted mean. The sheet can shift the work function even of this contact's underside, so that is taken from a single point on each bare slab, with the contact's atoms left in place, in r²SCAN+rVV10 in our DFT code. The change in the vacuum level is counted from that bare underside too, so it includes any change that the sheet makes by moving the contact's top atoms.", "check_against_measurements": {"summary": "Against published spectra of 18 monolayers on clean conductors (such as those of Bruix et al.), hole barriers were 0.20 eV off (root mean square, and 0.64 at worst), and the change from one channel to another 0.13 eV off, while three monolayer transistors' electron barriers (Xing et al. and Liu et al.) were 0.16 to 0.63 eV under the calculated ones. The change from one contact to another is much less sure: in those spectra it was 0.23 eV off, no better than predicting no change (0.20), and in devices, mostly of thicker flakes that were calculated as one sheet, it was 0.34 eV off against 0.42, a gain that rests on one laboratory's series, with only 5 of 14 large calculated changes measured at half their size or more. One more measured contact gave no result, as its relaxation didn't settle. A later comparison, with one spectrum each of MoSSe, WSSe, PtTe₂, phosphorene, arsenene and PbI₂ (such as that of Sakano et al.), was worse: their hole barriers were 0.38 eV off (0.73 for phosphorene), and a change of channel 0.41 eV, against 0.73 for predicting none. Beyond those, only the dichalcogenides of Mo and W, PtSe₂, InSe and GaSe were compared. The other properties, the metallic compounds and most of the other contacts weren't.", "properties": {"electron barrier": {"bar": "missed, with an error of 0.23 eV in a change of contact in spectra, against 0.20 for predicting no change, though it met the bar in devices and, over all the spectra, for a change of channel", "least_change_taken_as_resolved": "0.45 eV"}, "hole barrier": {"bar": "missed, with an error of 0.23 eV in a change of contact in spectra, against 0.20 for predicting no change, though it met the bar in devices and, over all the spectra, for a change of channel", "least_change_taken_as_resolved": "0.45 eV"}}, "failed": {"a barrier's change between two contacts, against spectra": "an error in a change of 0.23 eV, against a bar of 0.40 and 0.20 for predicting no change, though it beat that against devices"}}, "limits": "This is an ideal, clean and static contact to an undoped sheet, unlike a metal that is evaporated straight onto one. The free sheet's edges are moved rigidly, which leaves out the contact's screening of the gap and the mixing of their states. Barriers read from transistors can be far lower. Only pure Fe, Co and Ni have spin, and no charge density wave is looked for, though a contact's free top layer can relax into one. A thin slab's work function and the change in its vacuum level swing with its thickness, and the sheet can settle differently on each slab. Here the two slabs' changes are 0.00 eV apart (0.0% of the work function).", "caution": "Some of these results are doubtful; see the notes after them.", "definitions": "The electron barrier is the sheet's conduction edge less the Fermi level, and the hole barrier the Fermi level less its valence edge. The spacing is between the two facing planes of atoms. The work of separation parts the two without letting either relax.", "free_sheet": {"structure": "1T", "lattice_A": [3.678, 3.678], "ionisation_energy_eV": 7.059, "electron_affinity_eV": 5.073}, "values": {"electron_barrier_eV": 0.334, "hole_barrier_eV": 1.652, "work_function_of_slab_underside_eV": 4.495, "vacuum_level_change_on_adding_sheet_eV": 0.749, "rigid_work_of_separation_J_per_m2": 1.314, "spacing_between_outer_planes_A": 1.99}, "cells": [{"contact_thickness": "7 planes", "contact_strains": [0.0329, 0.012], "area_A2": 46.86, "weight": 0.5, "values": {"electron_barrier_eV": 0.364, "hole_barrier_eV": 1.622, "work_function_of_slab_underside_eV": 4.531, "vacuum_level_change_on_adding_sheet_eV": 0.748, "rigid_work_of_separation_J_per_m2": 1.252, "spacing_between_outer_planes_A": 1.999}, "largest_force_eV_per_A": 0.013, "structure_from_learned_potential": {"cell_A": [[3.678, 0.0, 0.0], [-0.0, 12.741, 0.0], [0.0, 0.0, 26.329]], "symbols": ["Zr", "S", "S", "Zr", "S", "S", "Zr", "S", "S", "Zr", "S", "S", "Cu", "Cu", "Cu", "Cu", "Cu", "Cu", "Cu", "Cu", "Cu", "Cu", "Cu", "Cu", "Cu", "Cu", "Cu", "Cu", "Cu", "Cu", "Cu", "Cu", "Cu", "Cu", "Cu", "Cu", "Cu", "Cu", "Cu", "Cu", "Cu", "Cu", "Cu", "Cu", "Cu", "Cu", "Cu"], "positions_A": [[2.846, 0.854, 17.782], [2.845, 2.916, 19.295], [4.674, 1.964, 16.317], [4.684, 4.037, 17.912], [4.677, 6.167, 19.329], [6.525, 5.091, 16.405], [2.84, 7.218, 17.887], [2.863, 9.393, 19.231], [4.659, 8.23, 16.328], [4.7, 10.398, 17.77], [4.684, 12.52, 19.194], [6.576, 11.457, 16.218], [-0.05, -0.03, 14.298], [0.056, 2.5, 14.279], [-0.041, 5.087, 14.276], [0.054, 7.676, 14.288], [-0.028, 10.212, 14.303], [1.814, 11.465, 13.067], [1.845, 1.257, 13.078], [1.842, 3.813, 13.084], [1.842, 6.374, 13.084], [1.849, 8.93, 13.083], [3.678, 10.193, 11.866], [3.678, 12.741, 11.866], [3.678, 2.548, 11.866], [3.678, 5.097, 11.866], [3.678, 7.645, 11.866], [1.839, 8.919, 10.592], [1.839, 11.467, 10.592], [1.839, 1.274, 10.592], [1.839, 3.822, 10.592], [1.839, 6.371, 10.592], [3.678, 7.645, 9.403], [3.678, 10.193, 9.403], [3.678, 0.0, 9.403], [3.678, 2.548, 9.403], [3.678, 5.097, 9.403], [1.839, 6.371, 8.078], [1.839, 8.919, 8.078], [1.839, 11.467, 8.078], [1.839, 1.274, 8.078], [1.839, 3.822, 8.078], [0.0, 5.097, 7.0], [0.0, 7.645, 7.0], [0.0, 10.193, 7.0], [0.0, 0.0, 7.0], [0.0, 2.548, 7.0]]}, "structure_after_dft": {"cell_A": [[3.678, 0.0, 0.0], [-0.0, 12.741, 0.0], [0.0, 0.0, 26.329]], "symbols": ["Zr", "S", "S", "Zr", "S", "S", "Zr", "S", "S", "Zr", "S", "S", "Cu", "Cu", "Cu", "Cu", "Cu", "Cu", "Cu", "Cu", "Cu", "Cu", "Cu", "Cu", "Cu", "Cu", "Cu", "Cu", "Cu", "Cu", "Cu", "Cu", "Cu", "Cu", "Cu", "Cu", "Cu", "Cu", "Cu", "Cu", "Cu", "Cu", "Cu", "Cu", "Cu", "Cu", "Cu"], "positions_A": [[2.872, 0.857, 17.75], [2.848, 2.911, 19.277], [4.69, 1.99, 16.291], [4.678, 4.045, 17.911], [4.686, 6.169, 19.323], [6.528, 5.107, 16.398], [2.852, 7.231, 17.888], [2.866, 9.403, 19.216], [4.663, 8.23, 16.316], [4.697, 10.405, 17.754], [4.702, 12.531, 19.162], [6.586, 11.455, 16.19], [-0.062, -0.02, 14.31], [0.051, 2.5, 14.283], [-0.036, 5.08, 14.287], [0.045, 7.668, 14.303], [-0.013, 10.21, 14.315], [1.813, 11.465, 13.08], [1.84, 1.252, 13.084], [1.845, 3.809, 13.094], [1.839, 6.372, 13.102], [1.852, 8.93, 13.098], [3.678, 10.193, 11.873], [3.678, 12.741, 11.873], [3.678, 2.548, 11.873], [3.678, 5.097, 11.873], [3.678, 7.645, 11.873], [1.839, 8.919, 10.595], [1.839, 11.467, 10.595], [1.839, 1.274, 10.595], [1.839, 3.822, 10.595], [1.839, 6.371, 10.595], [3.678, 7.645, 9.41], [3.678, 10.193, 9.41], [3.678, 0.0, 9.41], [3.678, 2.548, 9.41], [3.678, 5.097, 9.41], [1.839, 6.371, 8.076], [1.839, 8.919, 8.076], [1.839, 11.467, 8.076], [1.839, 1.274, 8.076], [1.839, 3.822, 8.076], [0.0, 5.097, 7.0], [0.0, 7.645, 7.0], [0.0, 10.193, 7.0], [0.0, 0.0, 7.0], [0.0, 2.548, 7.0]]}}, {"contact_thickness": "8 planes", "contact_strains": [0.0329, 0.012], "area_A2": 46.86, "weight": 0.5, "values": {"electron_barrier_eV": 0.303, "hole_barrier_eV": 1.683, "work_function_of_slab_underside_eV": 4.46, "vacuum_level_change_on_adding_sheet_eV": 0.749, "rigid_work_of_separation_J_per_m2": 1.377, "spacing_between_outer_planes_A": 1.981}, "largest_force_eV_per_A": 0.035, "structure_from_learned_potential": {"cell_A": [[3.678, 0.0, 0.0], [-0.0, 12.741, 0.0], [0.0, 0.0, 27.577]], "symbols": ["Zr", "S", "S", "Zr", "S", "S", "Zr", "S", "S", "Zr", "S", "S", "Cu", "Cu", "Cu", "Cu", "Cu", "Cu", "Cu", "Cu", "Cu", "Cu", "Cu", "Cu", "Cu", "Cu", "Cu", "Cu", "Cu", "Cu", "Cu", "Cu", "Cu", "Cu", "Cu", "Cu", "Cu", "Cu", "Cu", "Cu", "Cu", "Cu", "Cu", "Cu", "Cu", "Cu", "Cu", "Cu", "Cu", "Cu", "Cu", "Cu"], "positions_A": [[2.849, 3.412, 19.041], [2.846, 5.475, 20.553], [4.675, 4.52, 17.573], [4.684, 6.594, 19.167], [4.678, 8.728, 20.577], [6.524, 7.645, 17.658], [2.841, 9.776, 19.133], [2.864, 11.946, 20.487], [4.66, 10.793, 17.578], [4.702, 12.955, 19.03], [4.686, 15.078, 20.453], [6.578, 14.015, 17.479], [-0.028, 0.022, 15.559], [-0.047, 2.522, 15.555], [0.058, 5.05, 15.532], [-0.041, 7.638, 15.53], [0.051, 10.227, 15.541], [1.849, 11.48, 14.334], [1.814, 1.272, 14.321], [1.846, 3.805, 14.33], [1.842, 6.362, 14.334], [1.841, 8.924, 14.337], [3.678, 10.193, 13.118], [3.678, 12.741, 13.118], [3.678, 2.548, 13.118], [3.678, 5.097, 13.118], [3.678, 7.645, 13.118], [1.839, 8.919, 11.851], [1.839, 11.467, 11.851], [1.839, 1.274, 11.851], [1.839, 3.822, 11.851], [1.839, 6.371, 11.851], [3.678, 7.645, 10.629], [3.678, 10.193, 10.629], [3.678, 0.0, 10.629], [3.678, 2.548, 10.629], [3.678, 5.097, 10.629], [1.839, 6.371, 9.397], [1.839, 8.919, 9.397], [1.839, 11.467, 9.397], [1.839, 1.274, 9.397], [1.839, 3.822, 9.397], [0.0, 5.097, 8.097], [0.0, 7.645, 8.097], [0.0, 10.193, 8.097], [0.0, 0.0, 8.097], [0.0, 2.548, 8.097], [1.839, 3.822, 7.0], [1.839, 6.371, 7.0], [1.839, 8.919, 7.0], [1.839, 11.467, 7.0], [1.839, 1.274, 7.0]]}, "structure_after_dft": {"cell_A": [[3.678, 0.0, 0.0], [-0.0, 12.741, 0.0], [0.0, 0.0, 27.577]], "symbols": ["Zr", "S", "S", "Zr", "S", "S", "Zr", "S", "S", "Zr", "S", "S", "Cu", "Cu", "Cu", "Cu", "Cu", "Cu", "Cu", "Cu", "Cu", "Cu", "Cu", "Cu", "Cu", "Cu", "Cu", "Cu", "Cu", "Cu", "Cu", "Cu", "Cu", "Cu", "Cu", "Cu", "Cu", "Cu", "Cu", "Cu", "Cu", "Cu", "Cu", "Cu", "Cu", "Cu", "Cu", "Cu", "Cu", "Cu", "Cu", "Cu"], "positions_A": [[2.871, 3.409, 18.964], [2.847, 5.469, 20.486], [4.692, 4.543, 17.502], [4.679, 6.604, 19.124], [4.69, 8.73, 20.531], [6.527, 7.659, 17.606], [2.857, 9.789, 19.093], [2.862, 11.96, 20.427], [4.669, 10.788, 17.519], [4.694, 12.958, 18.967], [4.703, 15.087, 20.375], [6.58, 14.01, 17.401], [-0.011, 0.019, 15.546], [-0.064, 2.528, 15.537], [0.051, 5.05, 15.508], [-0.035, 7.629, 15.51], [0.042, 10.217, 15.529], [1.852, 11.48, 14.342], [1.813, 1.271, 14.326], [1.839, 3.8, 14.329], [1.845, 6.358, 14.337], [1.838, 8.922, 14.344], [3.678, 10.193, 13.117], [3.678, 12.741, 13.117], [3.678, 2.548, 13.117], [3.678, 5.097, 13.117], [3.678, 7.645, 13.117], [1.839, 8.919, 11.866], [1.839, 11.467, 11.866], [1.839, 1.274, 11.866], [1.839, 3.822, 11.866], [1.839, 6.371, 11.866], [3.678, 7.645, 10.643], [3.678, 10.193, 10.643], [3.678, 0.0, 10.643], [3.678, 2.548, 10.643], [3.678, 5.097, 10.643], [1.839, 6.371, 9.42], [1.839, 8.919, 9.42], [1.839, 11.467, 9.42], [1.839, 1.274, 9.42], [1.839, 3.822, 9.42], [0.0, 5.097, 8.133], [0.0, 7.645, 8.133], [0.0, 10.193, 8.133], [0.0, 0.0, 8.133], [0.0, 2.548, 8.133], [1.839, 3.822, 7.04], [1.839, 6.371, 7.04], [1.839, 8.919, 7.04], [1.839, 11.467, 7.04], [1.839, 1.274, 7.04]]}}], "notes_on_the_results": {"notes": ["the sheet is chemically bound, by over 1 J/m², so mixed states may lie in its gap, and the barriers only say where the free sheet's edges would lie"]}, "run_times": ["starting structure from the learned potential PET-MAD, 2 runs (47 to 52 atoms): 29 to 32 s each on 16 vCPUs (Intel Xeon).", "r²SCAN+rVV10 relaxation in our DFT code, 2 runs (47 to 52 atoms): 148 to 355 s each on 16 vCPUs (AMD EPYC, Intel Xeon).", "r²SCAN+rVV10 single point in our DFT code, 2 runs (47 to 52 atoms): 125 to 149 s each on 16 vCPUs (AMD EPYC, Intel Xeon).", "r²SCAN+rVV10 single points on the whole and its two parts in our DFT code, 2 runs (47 to 52 atoms): 176 to 301 s each on 16 vCPUs (AMD EPYC, Intel Xeon).", "single point in r²SCAN+rVV10, in our DFT code, 2 runs (35 to 40 atoms): 69 to 124 s each on 8 vCPUs (AMD EPYC, Intel Xeon)."]}